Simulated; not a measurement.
{"formula": "Ba2ZnAs2", "space_group": "Ibam", "property": "Seebeck coefficient against doping and temperature", "of": {"carriers": "electrons"}, "method": {"name": "Boltzmann equation at a constant relaxation time, on r²SCAN's bands with spin–orbit coupling and without rVV10", "program": "The DFT code and BoltzTraP2 26.3.1", "known_error": "In our tests on 18 doped crystals with gaps under 1 eV in r²SCAN, it missed 76 measured coefficients by 24 μV/K in the median, and nine in ten by under 100."}, "notes": ["BoltzTraP2 interpolated the bands from 302 k-points that symmetry leaves distinct, and misses further points near the edges by about 1 meV.", "Each mass is that of one parabolic band with as many electrons and the same conductivity or Seebeck coefficient. Those are of the electrons alone, and count the undoped crystal's own among them.", "The values without an axis are for grains of all orientations side by side.", "While one sign of carrier conducts, the coefficient depends on how the relaxation time changes with energy, and not on its length. The second set of values has scattering in proportion to the density of states, which in doped crystals missed measurements by more, nearly always falling short, and sometimes had the wrong sign.", "Doping only moves the Fermi level in the static crystal's bands, which is crude at 10²¹ per cm³. Phonon drag and polarons are left out, and whether the crystal can be so doped or so heated isn't calculated."], "caution": "Some of these results are doubtful; see the notes after them.", "values": {"net_doping_per_cm3": [1e+18, 1e+19, 1e+20, 1e+21], "seebeck_coefficient_microvolt_per_K": {"300 K": [-431, -240, -103, -58], "600 K": [-566, -373, -206, -107], "900 K": [-277, -456, -284, -144]}, "seebeck_coefficient_with_scattering_by_density_of_states_microvolt_per_K": {"300 K": [-368, -179, -25, -17], "600 K": [-464, -268, -92, -37], "900 K": [-414, -337, -157, -62]}, "seebeck_coefficient_by_axis_microvolt_per_K": {"a": {"300 K": [-435, -245, -118, -73], "600 K": [-598, -406, -243, -133], "900 K": [-310, -501, -328, -171]}, "b": {"300 K": [-448, -259, -133, -51], "600 K": [-601, -406, -233, -93], "900 K": [-538, -479, -293, -127]}, "c": {"300 K": [-421, -229, -76, -57], "600 K": [-527, -333, -162, -106], "900 K": [-70, -407, -247, -144]}}, "conductivity_over_relaxation_time_1e18_per_ohm_m_s": {"300 K": [0.05, 0.49, 4.2, 29], "600 K": [0.041, 0.41, 3.7, 29], "900 K": [0.073, 0.35, 3.3, 28]}, "conductivity_over_relaxation_time_by_axis_1e18_per_ohm_m_s": {"a": {"300 K": [0.022, 0.22, 2.0, 21], "600 K": [0.021, 0.21, 2.0, 22], "900 K": [0.045, 0.22, 2.2, 23]}, "b": {"300 K": [0.044, 0.44, 4.5, 46], "600 K": [0.045, 0.45, 4.6, 42], "900 K": [0.074, 0.44, 4.3, 38]}, "c": {"300 K": [0.084, 0.82, 6.0, 21], "600 K": [0.057, 0.56, 4.5, 23], "900 K": [0.1, 0.4, 3.5, 24]}}, "undoped_seebeck_coefficient_microvolt_per_K": {"600 K": -11, "900 K": -2}, "undoped_seebeck_coefficient_with_scattering_by_density_of_states_microvolt_per_K": {"600 K": -580, "900 K": -335}, "undoped_seebeck_coefficient_by_axis_microvolt_per_K": {"a": {"600 K": 20, "900 K": -22}, "b": {"600 K": -515, "900 K": -435}, "c": {"600 K": 201, "900 K": 222}}, "undoped_conductivity_over_relaxation_time_1e18_per_ohm_m_s": {"600 K": 0.002, "900 K": 0.063}, "undoped_conductivity_over_relaxation_time_by_axis_1e18_per_ohm_m_s": {"a": {"600 K": 0.0011, "900 K": 0.039}, "b": {"600 K": 0.0015, "900 K": 0.05}, "c": {"600 K": 0.0035, "900 K": 0.1}}, "undoped_carriers_of_each_sign_per_cm3": {"600 K": 2.7e+16, "900 K": 9.5e+17}, "fermi_level_above_the_conduction_band_bottom_eV": {"300 K": [-0.06, 0.0, 0.11, 0.3], "600 K": [-0.2, -0.07, 0.07, 0.28], "900 K": [-0.33, -0.19, 0.0, 0.25]}, "conductivity_mass_in_electron_masses": {"300 K": [0.56, 0.57, 0.67, 0.96], "600 K": [0.69, 0.69, 0.76, 0.97], "900 K": [0.81, 0.81, 0.85, 1.0]}, "seebeck_mass_in_electron_masses": {"300 K": [0.62, 0.63, 0.8, 2.0], "600 K": [0.89, 0.91, 1.1, 1.9], "900 K": [1.3, 1.3, 1.4, 1.9]}, "highest_power_factor_over_relaxation_time_1e10_W_per_m_K2_s": {"300 K": 9.8, "600 K": 33, "900 K": 58}, "doping_at_that_power_factor_per_cm3": {"300 K": 1e+21, "600 K": 1e+21, "900 K": 1e+21}, "seebeck_coefficient_at_that_power_factor_microvolt_per_K": {"300 K": -58, "600 K": -107, "900 K": -144}, "with_a_coefficient_of_at_least_100_microvolt_per_K": {"highest_power_factor_over_relaxation_time_1e10_W_per_m_K2_s": {"300 K": 4.5}, "doping_at_that_power_factor_per_cm3": {"300 K": 1e+20}, "seebeck_coefficient_at_that_power_factor_microvolt_per_K": {"300 K": -101}}, "gap_of_these_bands_eV": 0.86}, "structure": {"cell": {"a": 6.873, "b": 13.428, "c": 6.545}, "sites": [["Ba", "8j", 0.1959, 0.3609, 0], ["Zn", "4a", 0, 0, 0.25], ["As", "8j", 0.2012, 0.1074, 0]], "relaxed_in": "r²SCAN+rVV10", "starting_structure": "a measured one from the Crystallography Open Database"}, "ground_state": {"method": "r²SCAN+rVV10", "program": "dft", "energy_above_hull_meV_per_atom": 0, "magnetic_order": "none"}, "notes_on_the_results": {"notes": ["The undoped crystal's own electrons and holes change the coefficient by 10 μV/K or more up to 10¹⁹ per cm³ at 900 K, and the second set's often at heavier doping and lower temperature too. Those values hang on the gap, and on giving electrons and holes the same relaxation time. r²SCAN usually makes a gap too narrow. HSE06 gives these bands a gap of 1.11 eV.", "The bands have a gap of 0.86 eV, against a gap of 0.91 eV without spin–orbit coupling.", "Within 0.3 eV of their bottom, the conduction bands have minima at the zone-boundary point k = (0, 1, 0) (one valley) and at the zone-boundary point k = (0, 1, 0) (one valley, 0.14 eV higher). Here k is in the reciprocal axes of the conventional cell. Valleys with a barrier of under 15 meV between them count as one.", "The undoped values hang on the gap, and the coefficient above all on the assumption that electrons and holes have the same relaxation time. At 600 K they hold only for a perfect crystal, since a real one's defects can outnumber so few carriers. At 300 K the gap is too wide for the sums to give them.", "The highest power factor is sought among the dopings of 10¹⁷ to 10²¹ per cm³ that give the coefficient the carriers' own sign, and leave the Fermi level within 0.5 eV of the gap. At 300, 600 and 900 K it is still rising at one of those limits. At 300 K its coefficient is under 100 μV/K in size, so the carriers' own conduction of heat would leave a poor thermoelectric.", "The remaining notes are on the crystal's structure and ground state.", "Learned potentials relaxed some other structures of this formula and put them higher, and DFT didn't calculate them, so one may still be lower.", "At its size, the gap in r²SCAN+rVV10 is typically 20 to 40% too narrow, by our tests, and can be under half the real one."]}, "run_times": {"this_property": ["r²SCAN single point, 2 runs (10 atoms): 10 s (32 k-points) and 14 s (128 k-points) on 4 vCPUs (AMD EPYC).", "r²SCAN single point with band energies (10 atoms, 75 k-points, bands at 97 k-points): 16 s on 16 vCPUs (AMD EPYC).", "r²SCAN single point with band energies (10 atoms, 75 k-points, bands at 30 k-points): 16 s on 4 vCPUs (AMD EPYC).", "r²SCAN+SOC single point with band energies, 4 runs (10 atoms, 72 k-points): from 11 s (bands at 6 k-points) to 73 s (bands at 188 k-points) on 16 vCPUs (AMD EPYC), summing to 2.6 min.", "BoltzTraP2, band interpolation and Boltzmann transport (10 atoms, 10 bands, 302 irreducible k-points): 10 s on 4 vCPUs (AMD EPYC).", "BoltzTraP2, band interpolation and search for valleys (10 atoms, 10 bands, 302 irreducible k-points): 7 s on 4 vCPUs (AMD EPYC).", "Together these used 50 vCPU-minutes."]}}